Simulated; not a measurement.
{"formula": "Ag4RhF7", "space_group": "F-43m", "property": "lattice thermal conductivity", "of": {"temperature_K": 300}, "method": {"name": "harmonic phonons by finite displacements in r²SCAN", "program": "Our DFT code for the forces and phonopy 4.13 for the interpolation, with our own scripts for the force constants and sums", "known_error": "In our tests of r²SCAN, 11 of 136 crystals with a measured structure had an imaginary mode, and in 7 crystals whose lowest mode was at 20i to 73i cm⁻¹, VASP's lay within 9 cm⁻¹ of it."}, "notes": ["The remaining notes are on the crystal's structure and ground state.", "r²SCAN puts Cu's and Ag's filled d levels too high, so such a compound's gap is typically 1 to 2 eV too narrow, and can close."], "caution": "Some of these results are doubtful; see the notes after them.", "values": {"conductivity_W_per_m_K": null}, "structure": {"cell": {"a": 9.595}, "sites": [["Ag", "16e", 0.3894, 0.3894, 0.3894], ["Rh", "4a", 0, 0, 0], ["F", "4c", 0.25, 0.25, 0.25], ["F", "24f", 0.2072, 0, 0]], "relaxed_in": "r²SCAN", "starting_structure": "a calculated one, made by putting other elements into a structure from the Materials Project or the Crystallography Open Database and relaxing it with the learned potential PET-OMat"}, "ground_state": {"method": "r²SCAN", "program": "our DFT code", "energy_above_hull_meV_per_atom": 108, "magnetic_order": "none"}, "notes_on_the_results": {"notes": ["No conductivity was calculated, since the Boltzmann equation needs every phonon to be real.", "There are imaginary modes at 3 of the 3 wavevectors that were calculated. The lowest calculated mode is 54i cm⁻¹ at L. It has 60% of its kinetic energy on Ag and 40% on F, and moves the atoms mostly across the wavevector. F moves furthest. So the crystal would distort at 0 K, unless zero-point motion prevents it. Heat can make such a structure stable, which harmonic phonons can't show."]}, "run_times": {"this_property": ["Our DFT code, r²SCAN single point (12 atoms, 6×6×6 k-mesh): 15 s on 4 vCPUs (AMD EPYC).", "Our DFT code, r²SCAN single point, 21 runs: from 15 s (12 atoms, 6×6×6 k-mesh) to 48 s (24 atoms, 108 k-points) on 16 vCPUs (AMD EPYC), summing to 11 min.", "Our DFT code, r²SCAN DFPT permittivity and Born charges with their ground state (12 atoms, 6×6×6 k-mesh, further k-points of its own for the field's response): 26 s on 16 vCPUs (AMD EPYC).", "phonopy, phonon spectrum and thermal properties from given force constants (12 atoms): 2 s on 4 vCPUs (AMD EPYC).", "phonopy, phonon density of states from given force constants (12 atoms): 2 s on 4 vCPUs (AMD EPYC).", "Together these used 3.1 vCPU-hours."]}}